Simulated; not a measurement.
{"material": "amorphous Tb₀.₆P₀.₄O₁.₉ on Ge₇Sn", "family": "amorphous insulators on silicon, germanium and other cubic channels", "design": {"channel": "Ge7Sn", "host": "Tb", "guest": "P", "share": 0.4, "nitrogen": 0}, "what": "one periodic stack of amorphous Tb₀.₆P₀.₄O₁.₉ and Ge₇Sn(001), with two interfaces", "formula": "Sn12Tb28Ge76O103P18", "method": "A stack is periodic, with two abrupt interfaces on Ge₇Sn(001), and has no native oxide, interlayer, hydrogen or fixed charge. The insulator has just enough extra anions to take the electrons of the faces' cut bonds. The channel is an unstrained, ordered cell of eight atoms, and not a random alloy. The insulator was melted and quenched between the faces by the learned potential PET-MAD, with every mass set to 25 u, under restraints that keep the channel whole, its back bonds free of anions, the anions apart and the film unpolarised. Then r²SCAN relaxed it for up to about eight steps at one k-point, with the channel's inner planes held, and lined up the two sides by the potentials at their atoms. The insulator's edges are medians over 6 cells of the glass alone, which PET-MAD quenched and r²SCAN relaxed. They are from PBE0 with 1/ε∞ of exact exchange, in one snapshot of PET-MAD's zero-point and 300 K vibrations. The channel's edges are HSE06's at r²SCAN's lattice, with the valence edge raised as spin–orbit coupling raises r²SCAN's. The code is our DFT code, but for the channel's lattice and spin–orbit shift and the glass's ε∞, which are VASP's.", "check_against_measurements": {"summary": "This method failed its check, against internal photoemission from one group on 12 channels and photoemission from seven groups on silicon. Between channels, a change in the insulator's conduction edge over the channel's valence edge was 0.68 eV off (root mean square), where 0.5 was allowed and predicting no change gives 0.70. A change of insulator was 0.69 eV off for electrons, against 0.64, and 0.87 for holes, against 0.92. Without silica, both were about twice as far off as predicting no change. Against internal photoemission, the conduction edges of insulators other than silica lay 0.5 eV too low on silicon, on average, and 0.5 eV too high on germanium. Barriers for holes were 0.7 eV too high on average, and Al₂O₃'s and HfO₂'s on silicon 0.9 to 2.3 eV too high. Nine of the alloy channels weren't compared, SiGe among them. The channel's gap, which the barrier for electrons subtracts, is unchecked, as are the density, the permittivity and the bonds.", "properties": {}}, "known_limit": "Where our DFT code holds a lanthanide's 4f shell in the core, it uses pslibrary's PAW files with an added f projector. That projector was set by agreement with VASP, so a repeat in VASP isn't wholly independent.", "caveats": ["The potential feels no long-range field, and it sets where the ions near the interface end up, and so the interface's dipole. Melting eight pairs again in r²SCAN moved their mean barriers by up to 0.7 eV, and the standard errors leave that out.", "A stack has a gap if r²SCAN gives it over 0.3 eV at its one k-point. The others are averaged in, and the mean is unsound if they are the majority.", "The learned potential treated Tb as Y. DFT has Tb with its 4f shell in the core, so the edges leave out any 4f levels.", "By our own rule, a cell is partly crystallised if its cations' strongest Bragg peak is over half a perfect crystal's. Glassy ones have 0.15 to 0.4 of it, and some lie between.", "The hybrid's gaps of these glasses can miss those of real films by about 2 eV either way. Silica's is 9.9 eV against a measured 8.9 (Afanas'ev and Stesmans, 2000)."], "caution": "Some of these results are doubtful; see the notes after them.", "this_stack": {"electron_barrier_ev": 3.723, "hole_barrier_ev": 3.539, "r2scan_gap_at_one_k_point_ev": 0.524}, "mean_of_all_stacks": {"electron_barrier_ev": 3.927, "hole_barrier_ev": 3.334, "percent_with_a_gap": 70.0}, "partly_crystallised": false, "strongest_bragg_peak_of_the_cations": 0.213, "mean_atom_of_the_channel_faces": {"bonds_to_insulator_anions": 2.062, "bonds_to_insulator_cations": 0.0, "bonds_along_the_face": 0.0, "share_with_under_four_bonds": 0.0}, "largest_force_left_ev_angstrom": 0.193, "quench_ps": 13.8, "structure_from_learned_potential": {"lattice_angstrom": [[11.592, 0.0, 0.0], [0.0, 11.592, 0.0], [0.0, 0.0, 33.765]], "sites_fractional": [["Ge", 0.0584, 0.0173, 0.4365], ["Ge", 0.2346, 0.2444, 0.4227], ["Ge", 0.9886, 0.4941, 0.4299], ["Ge", 0.2619, 0.7651, 0.4318], ["Ge", 0.4713, 0.9851, 0.4389], ["Ge", 0.7687, 0.2966, 0.4363], ["Ge", 0.5452, 0.5469, 0.4414], ["Ge", 0.7605, 0.7464, 0.4311], ["Ge", 0.1155, 0.376, 0.3853], ["Sn", 0.3912, 0.1287, 0.3854], ["Ge", 0.1352, 0.88, 0.3857], ["Sn", 0.3868, 0.6222, 0.3903], ["Ge", 0.6288, 0.3929, 0.3912], ["Sn", 0.8808, 0.1254, 0.3985], ["Ge", 0.6229, 0.8792, 0.3949], ["Sn", 0.8833, 0.6317, 0.3805], ["Ge", 0.9954, 0.2478, 0.3446], ["Ge", 0.2541, 0.0017, 0.3424], ["Ge", 0.014, 0.7646, 0.3414], ["Ge", 0.2477, 0.4979, 0.3452], ["Ge", 0.515, 0.2663, 0.3443], ["Ge", 0.7481, 0.0002, 0.3492], ["Ge", 0.5078, 0.7583, 0.3452], ["Ge", 0.7461, 0.4984, 0.3423], ["Ge", 0.125, 0.125, 0.3018], ["Ge", 0.375, 0.375, 0.3018], ["Ge", 0.125, 0.625, 0.3018], ["Ge", 0.375, 0.875, 0.3018], ["Ge", 0.625, 0.125, 0.3018], ["Ge", 0.875, 0.375, 0.3018], ["Ge", 0.625, 0.625, 0.3018], ["Ge", 0.875, 0.875, 0.3018], ["Ge", 0.0041, 0.9959, 0.2603], ["Ge", 0.2459, 0.2541, 0.2603], ["Ge", 0.0041, 0.4959, 0.2603], ["Ge", 0.2459, 0.7541, 0.2603], ["Ge", 0.5041, 0.9959, 0.2603], ["Ge", 0.7459, 0.2541, 0.2603], ["Ge", 0.5041, 0.4959, 0.2603], ["Ge", 0.7459, 0.7541, 0.2603], ["Ge", 0.125, 0.375, 0.216], ["Sn", 0.375, 0.125, 0.216], ["Ge", 0.125, 0.875, 0.216], ["Sn", 0.375, 0.625, 0.216], ["Ge", 0.625, 0.375, 0.216], ["Sn", 0.875, 0.125, 0.216], ["Ge", 0.625, 0.875, 0.216], ["Sn", 0.875, 0.625, 0.216], ["Ge", 0.0041, 0.2541, 0.1717], ["Ge", 0.2459, 0.9959, 0.1717], ["Ge", 0.0041, 0.7541, 0.1717], ["Ge", 0.2459, 0.4959, 0.1717], ["Ge", 0.5041, 0.2541, 0.1717], ["Ge", 0.7459, 0.9959, 0.1717], ["Ge", 0.5041, 0.7541, 0.1717], ["Ge", 0.7459, 0.4959, 0.1717], ["Ge", 0.125, 0.125, 0.1302], ["Ge", 0.375, 0.375, 0.1302], ["Ge", 0.125, 0.625, 0.1302], ["Ge", 0.375, 0.875, 0.1302], ["Ge", 0.625, 0.125, 0.1302], ["Ge", 0.875, 0.375, 0.1302], ["Ge", 0.625, 0.625, 0.1302], ["Ge", 0.875, 0.875, 0.1302], ["Ge", 0.9951, 0.9996, 0.085], ["Ge", 0.2573, 0.24, 0.091], ["Ge", 0.0075, 0.4917, 0.0864], ["Ge", 0.2378, 0.7598, 0.0854], ["Ge", 0.511, 0.9869, 0.0866], ["Ge", 0.7465, 0.2555, 0.0885], ["Ge", 0.4937, 0.5072, 0.0883], ["Ge", 0.7571, 0.7426, 0.0862], ["Ge", 0.142, 0.3637, 0.0489], ["Sn", 0.3715, 0.1055, 0.0431], ["Ge", 0.1102, 0.8764, 0.0395], ["Sn", 0.3632, 0.6309, 0.0381], ["Ge", 0.6243, 0.3827, 0.0502], ["Sn", 0.8708, 0.1399, 0.0373], ["Ge", 0.6362, 0.8631, 0.0416], ["Sn", 0.8782, 0.6098, 0.0368], ["Ge", 0.049, 0.2312, 0.0022], ["Ge", 0.2268, 0.0041, 0.9945], ["Ge", 0.9684, 0.7729, 0.9923], ["Ge", 0.2676, 0.454, 0.9991], ["Ge", 0.4863, 0.2739, 0.0128], ["Ge", 0.7328, 0.9584, 0.9839], ["Ge", 0.5371, 0.7115, 0.9968], ["Ge", 0.724, 0.487, 0.9957], ["O", 0.0979, 0.482, 0.9225], ["O", 0.0427, 0.4402, 0.6289], ["P", 0.8829, 0.3681, 0.8385], ["Tb", 0.0395, 0.7617, 0.5019], ["P", 0.0748, 0.3784, 0.6681], ["O", 0.8542, 0.7622, 0.4719], ["O", 0.9953, 0.3984, 0.7032], ["P", 0.2973, 0.3396, 0.5047], ["O", 0.4396, 0.4018, 0.6558], ["P", 0.1641, 0.7747, 0.5878], ["O", 0.7751, 0.9972, 0.8684], ["O", 0.2578, 0.4584, 0.5218], ["O", 0.3464, 0.8891, 0.4466], ["Tb", 0.8356, 0.5774, 0.501], ["O", 0.1204, 0.7094, 0.8649], ["O", 0.4078, 0.8158, 0.8817], ["O", 0.7992, 0.8589, 0.7823], ["O", 0.9454, 0.8942, 0.8923], ["P", 0.7432, 0.1606, 0.7421], ["O", 0.5697, 0.6879, 0.7616], ["P", 0.1253, 0.357, 0.9288], ["O", 0.5212, 0.3628, 0.9081], ["Tb", 0.3655, 0.3228, 0.8631], ["O", 0.7165, 0.468, 0.5365], ["P", 0.4057, 0.7266, 0.9162], ["O", 0.2316, 0.3526, 0.9567], ["O", 0.8445, 0.4636, 0.8106], ["O", 0.1877, 0.9839, 0.8713], ["O", 0.2577, 0.8232, 0.6171], ["O", 0.6173, 0.5379, 0.8386], ["Tb", 0.1136, 0.9168, 0.661], ["Tb", 0.828, 0.2531, 0.9194], ["O", 0.432, 0.2076, 0.6213], ["O", 0.6561, 0.1911, 0.906], ["O", 0.517, 0.3886, 0.5889], ["O", 0.3933, 0.8162, 0.5376], ["O", 0.0141, 0.5747, 0.4734], ["O", 0.9212, 0.4424, 0.5602], ["P", 0.5437, 0.2369, 0.9221], ["O", 0.2217, 0.7235, 0.4804], ["P", 0.0959, 0.1424, 0.631], ["O", 0.6966, 0.5219, 0.7547], ["O", 0.7557, 0.3007, 0.5788], ["O", 0.7952, 0.1006, 0.9832], ["Tb", 0.5724, 0.5622, 0.6262], ["O", 0.1212, 0.5938, 0.8025], ["O", 0.2078, 0.0884, 0.6459], ["Tb", 0.9485, 0.608, 0.6063], ["O", 0.9249, 0.6763, 0.5459], ["O", 0.9189, 0.4095, 0.8804], ["Tb", 0.13, 0.3688, 0.568], ["O", 0.3026, 0.1647, 0.8368], ["O", 0.9059, 0.6573, 0.6661], ["O", 0.1849, 0.6523, 0.5718], ["O", 0.0531, 0.242, 0.6612], ["Tb", 0.4992, 0.6863, 0.832], ["O", 0.1111, 0.0157, 0.7187], ["O", 0.851, 0.8589, 0.9716], ["O", 0.6927, 0.1512, 0.7009], ["O", 0.8648, 0.1023, 0.7446], ["O", 0.4612, 0.0368, 0.4863], ["Tb", 0.1149, 0.1395, 0.847], ["O", 0.8889, 0.6714, 0.7409], ["O", 0.4106, 0.399, 0.9982], ["O", 0.3523, 0.0598, 0.5676], ["O", 0.1791, 0.2279, 0.7312], ["O", 0.6925, 0.2626, 0.4783], ["P", 0.0664, 0.7032, 0.8234], ["O", 0.4912, 0.297, 0.8173], ["O", 0.2481, 0.4632, 0.7661], ["P", 0.1755, 0.102, 0.7458], ["O", 0.4203, 0.3093, 0.5145], ["O", 0.0056, 0.0462, 0.6339], ["Tb", 0.516, 0.1061, 0.6825], ["Tb", 0.4402, 0.1363, 0.7864], ["O", 0.4508, 0.6308, 0.5855], ["Tb", 0.977, 0.2722, 0.7517], ["P", 0.5798, 0.5666, 0.7399], ["Tb", 0.9706, 0.5995, 0.8986], ["O", 0.075, 0.807, 0.7974], ["O", 0.579, 0.7497, 0.6374], ["O", 0.1595, 0.1311, 0.4473], ["P", 0.4172, 0.3476, 0.6149], ["O", 0.9807, 0.2971, 0.8186], ["O", 0.2844, 0.7027, 0.9291], ["Tb", 0.7557, 0.8231, 0.9038], ["O", 0.4403, 0.2181, 0.7262], ["P", 0.7918, 0.4231, 0.5722], ["Tb", 0.6071, 0.7971, 0.6979], ["Tb", 0.7819, 0.6675, 0.7944], ["Tb", 0.3715, 0.0116, 0.8765], ["O", 0.7898, 0.6385, 0.9065], ["Tb", 0.3394, 0.3705, 0.7183], ["O", 0.2986, 0.3661, 0.5984], ["O", 0.1239, 0.1136, 0.9805], ["O", 0.9457, 0.1161, 0.8921], ["O", 0.579, 0.5951, 0.6954], ["O", 0.268, 0.9496, 0.9485], ["Tb", 0.3583, 0.6278, 0.5286], ["O", 0.7734, 0.2865, 0.7541], ["O", 0.6598, 0.7837, 0.845], ["O", 0.6803, 0.624, 0.4535], ["O", 0.2001, 0.4021, 0.6763], ["O", 0.5161, 0.9478, 0.709], ["O", 0.0, 0.8225, 0.7048], ["O", 0.0262, 0.7266, 0.9461], ["Tb", 0.9633, 0.9337, 0.7644], ["O", 0.9586, 0.0139, 0.8289], ["O", 0.7671, 0.5107, 0.6067], ["P", 0.9079, 0.0047, 0.8704], ["O", 0.557, 0.1385, 0.5647], ["O", 0.3351, 0.6384, 0.8024], ["Tb", 0.64, 0.524, 0.9053], ["O", 0.9406, 0.668, 0.8332], ["O", 0.1575, 0.2864, 0.8923], ["O", 0.4711, 0.622, 0.8974], ["O", 0.6556, 0.9328, 0.9412], ["O", 0.5537, 0.226, 0.9675], ["O", 0.0997, 0.2004, 0.591], ["O", 0.4371, 0.1719, 0.9065], ["O", 0.8674, 0.4136, 0.4525], ["O", 0.4895, 0.4767, 0.7505], ["Tb", 0.6723, 0.9556, 0.8153], ["O", 0.1478, 0.8567, 0.5523], ["O", 0.056, 0.7742, 0.6151], ["P", 0.4577, 0.1, 0.5897], ["O", 0.2633, 0.4671, 0.8403], ["O", 0.4901, 0.9934, 0.826], ["Tb", 0.4461, 0.8181, 0.5988], ["O", 0.2881, 0.0515, 0.759], ["O", 0.4845, 0.7724, 0.9502], ["O", 0.0176, 0.2992, 0.9515], ["O", 0.6574, 0.1126, 0.7735], ["O", 0.0847, 0.113, 0.7805], ["Tb", 0.6012, 0.2957, 0.5323], ["P", 0.8949, 0.737, 0.7017], ["O", 0.2064, 0.2567, 0.5207], ["O", 0.4817, 0.5461, 0.4874], ["O", 0.2879, 0.3481, 0.4581], ["O", 0.08, 0.9374, 0.4797], ["P", 0.2504, 0.5385, 0.8027], ["O", 0.7485, 0.4083, 0.9502], ["O", 0.7895, 0.8162, 0.6965], ["Tb", 0.6488, 0.3828, 0.8006], ["Tb", 0.1487, 0.8445, 0.9118], ["Tb", 0.3003, 0.956, 0.5131], ["O", 0.4943, 0.0087, 0.6207], ["O", 0.7758, 0.2923, 0.8479], ["O", 0.6236, 0.5953, 0.9732]]}, "structure_after_r2scan": {"lattice_angstrom": [[11.592, 0.0, 0.0], [0.0, 11.592, 0.0], [0.0, 0.0, 33.765]], "sites_fractional": [["Ge", 0.0584, 0.0153, 0.4362], ["Ge", 0.2284, 0.2437, 0.4238], ["Ge", 0.981, 0.4885, 0.4305], ["Ge", 0.2552, 0.7636, 0.4289], ["Ge", 0.4657, 0.983, 0.4368], ["Ge", 0.7615, 0.2922, 0.437], ["Ge", 0.5419, 0.5267, 0.4387], ["Ge", 0.748, 0.7382, 0.4284], ["Ge", 0.1098, 0.3718, 0.3857], ["Sn", 0.3879, 0.1328, 0.3864], ["Ge", 0.1302, 0.8804, 0.3845], ["Sn", 0.384, 0.6192, 0.391], ["Ge", 0.6328, 0.3849, 0.389], ["Sn", 0.878, 0.1236, 0.4004], ["Ge", 0.6171, 0.8771, 0.3945], ["Sn", 0.8809, 0.6286, 0.381], ["Ge", 0.9917, 0.2449, 0.3444], ["Ge", 0.2539, 0.0019, 0.3424], ["Ge", 0.0106, 0.7619, 0.3408], ["Ge", 0.2451, 0.4947, 0.3453], ["Ge", 0.513, 0.2639, 0.343], ["Ge", 0.7465, 0.9982, 0.349], ["Ge", 0.5051, 0.7548, 0.3449], ["Ge", 0.7462, 0.4974, 0.3412], ["Ge", 0.125, 0.125, 0.3018], ["Ge", 0.375, 0.375, 0.3018], ["Ge", 0.125, 0.625, 0.3018], ["Ge", 0.375, 0.875, 0.3018], ["Ge", 0.625, 0.125, 0.3018], ["Ge", 0.875, 0.375, 0.3018], ["Ge", 0.625, 0.625, 0.3018], ["Ge", 0.875, 0.875, 0.3018], ["Ge", 0.0041, 0.9959, 0.2603], ["Ge", 0.2459, 0.2541, 0.2603], ["Ge", 0.0041, 0.4959, 0.2603], ["Ge", 0.2459, 0.7541, 0.2603], ["Ge", 0.5041, 0.9959, 0.2603], ["Ge", 0.7459, 0.2541, 0.2603], ["Ge", 0.5041, 0.4959, 0.2603], ["Ge", 0.7459, 0.7541, 0.2603], ["Ge", 0.125, 0.375, 0.216], ["Sn", 0.375, 0.125, 0.216], ["Ge", 0.125, 0.875, 0.216], ["Sn", 0.375, 0.625, 0.216], ["Ge", 0.625, 0.375, 0.216], ["Sn", 0.875, 0.125, 0.216], ["Ge", 0.625, 0.875, 0.216], ["Sn", 0.875, 0.625, 0.216], ["Ge", 0.0041, 0.2541, 0.1717], ["Ge", 0.2459, 0.9959, 0.1717], ["Ge", 0.0041, 0.7541, 0.1717], ["Ge", 0.2459, 0.4959, 0.1717], ["Ge", 0.5041, 0.2541, 0.1717], ["Ge", 0.7459, 0.9959, 0.1717], ["Ge", 0.5041, 0.7541, 0.1717], ["Ge", 0.7459, 0.4959, 0.1717], ["Ge", 0.125, 0.125, 0.1302], ["Ge", 0.375, 0.375, 0.1302], ["Ge", 0.125, 0.625, 0.1302], ["Ge", 0.375, 0.875, 0.1302], ["Ge", 0.625, 0.125, 0.1302], ["Ge", 0.875, 0.375, 0.1302], ["Ge", 0.625, 0.625, 0.1302], ["Ge", 0.875, 0.875, 0.1302], ["Ge", 0.9991, 0.0015, 0.0879], ["Ge", 0.2547, 0.2423, 0.0906], ["Ge", 0.0055, 0.4925, 0.087], ["Ge", 0.2402, 0.7565, 0.0854], ["Ge", 0.5117, 0.9835, 0.0874], ["Ge", 0.7503, 0.2538, 0.0896], ["Ge", 0.493, 0.5076, 0.0878], ["Ge", 0.752, 0.7462, 0.0868], ["Ge", 0.1278, 0.3564, 0.049], ["Sn", 0.3741, 0.1058, 0.0438], ["Ge", 0.1119, 0.8778, 0.0421], ["Sn", 0.3609, 0.6269, 0.0361], ["Ge", 0.6268, 0.3807, 0.0513], ["Sn", 0.8571, 0.1161, 0.041], ["Ge", 0.6404, 0.8701, 0.04], ["Sn", 0.8746, 0.6131, 0.0377], ["Ge", 0.0302, 0.2183, 0.0045], ["Ge", 0.2257, 0.006, 0.9972], ["Ge", 0.9691, 0.7781, 0.9953], ["Ge", 0.2646, 0.4417, 0.0023], ["Ge", 0.4916, 0.2711, 0.0135], ["Ge", 0.7538, 0.9882, 0.9845], ["Ge", 0.5365, 0.7147, 0.998], ["Ge", 0.7212, 0.4881, 0.9964], ["O", 0.0862, 0.482, 0.9284], ["O", 0.015, 0.4587, 0.6336], ["P", 0.8781, 0.3791, 0.8378], ["Tb", 0.0291, 0.7542, 0.499], ["P", 0.0538, 0.3984, 0.672], ["O", 0.8424, 0.7563, 0.4691], ["O", 0.9818, 0.4205, 0.7088], ["P", 0.2636, 0.3451, 0.5066], ["O", 0.418, 0.3992, 0.6549], ["P", 0.1335, 0.7657, 0.5898], ["O", 0.7772, 0.0051, 0.8736], ["O", 0.2475, 0.4697, 0.5236], ["O", 0.34, 0.8872, 0.4436], ["Tb", 0.8202, 0.5745, 0.5], ["O", 0.1168, 0.7137, 0.8665], ["O", 0.3938, 0.8174, 0.8848], ["O", 0.7919, 0.8656, 0.7855], ["O", 0.9466, 0.8989, 0.8961], ["P", 0.7358, 0.1649, 0.7439], ["O", 0.5456, 0.6917, 0.7632], ["P", 0.1174, 0.3563, 0.9321], ["O", 0.5144, 0.3685, 0.9098], ["Tb", 0.3611, 0.3272, 0.8644], ["O", 0.6877, 0.4838, 0.537], ["P", 0.4014, 0.7263, 0.9186], ["O", 0.2278, 0.3531, 0.9584], ["O", 0.8393, 0.4725, 0.809], ["O", 0.1829, 0.9887, 0.8734], ["O", 0.2299, 0.8114, 0.618], ["O", 0.6134, 0.549, 0.8388], ["Tb", 0.0727, 0.9381, 0.6579], ["Tb", 0.8207, 0.2485, 0.9194], ["O", 0.4063, 0.2088, 0.6188], ["O", 0.6428, 0.1949, 0.902], ["O", 0.4808, 0.3968, 0.5864], ["O", 0.3871, 0.8127, 0.5321], ["O", 0.0062, 0.5651, 0.4751], ["O", 0.8883, 0.4535, 0.5626], ["P", 0.5378, 0.2413, 0.9225], ["O", 0.2175, 0.7165, 0.4772], ["P", 0.0503, 0.1679, 0.6315], ["O", 0.6851, 0.5362, 0.7541], ["O", 0.7162, 0.3163, 0.5799], ["O", 0.81, 0.1148, 0.9616], ["Tb", 0.5395, 0.5677, 0.627], ["O", 0.1125, 0.5959, 0.8046], ["O", 0.1636, 0.1049, 0.6397], ["Tb", 0.9219, 0.6213, 0.6063], ["O", 0.9071, 0.6814, 0.5435], ["O", 0.9178, 0.423, 0.8785], ["Tb", 0.1012, 0.4018, 0.5702], ["O", 0.3007, 0.1664, 0.8386], ["O", 0.8869, 0.6707, 0.6676], ["O", 0.1288, 0.6342, 0.583], ["O", 0.0275, 0.2611, 0.6667], ["Tb", 0.4919, 0.6987, 0.8336], ["O", 0.1073, 0.0184, 0.7183], ["O", 0.8563, 0.8678, 0.9751], ["O", 0.6874, 0.1551, 0.7026], ["O", 0.8565, 0.1062, 0.7473], ["O", 0.4527, 0.0329, 0.4845], ["Tb", 0.111, 0.1444, 0.8471], ["O", 0.8865, 0.6862, 0.743], ["O", 0.4086, 0.3925, 0.9994], ["O", 0.3442, 0.042, 0.5675], ["O", 0.1749, 0.2307, 0.7315], ["O", 0.6737, 0.2749, 0.4776], ["P", 0.0616, 0.7079, 0.825], ["O", 0.4858, 0.2984, 0.8184], ["O", 0.2407, 0.472, 0.7663], ["P", 0.1683, 0.1048, 0.7462], ["O", 0.377, 0.2903, 0.5176], ["O", 0.9572, 0.0755, 0.6374], ["Tb", 0.5123, 0.1185, 0.6814], ["Tb", 0.437, 0.1355, 0.7861], ["O", 0.4293, 0.6366, 0.5818], ["Tb", 0.968, 0.278, 0.7519], ["P", 0.5626, 0.5711, 0.7417], ["Tb", 0.9675, 0.6045, 0.9008], ["O", 0.0742, 0.8101, 0.7984], ["O", 0.5308, 0.7546, 0.6404], ["O", 0.1639, 0.1239, 0.4489], ["P", 0.3883, 0.3482, 0.6138], ["O", 0.9742, 0.3043, 0.8182], ["O", 0.2838, 0.7021, 0.935], ["Tb", 0.7518, 0.8322, 0.9093], ["O", 0.4325, 0.2242, 0.7262], ["P", 0.7575, 0.4366, 0.5734], ["Tb", 0.5629, 0.8031, 0.7009], ["Tb", 0.7747, 0.6732, 0.7962], ["Tb", 0.3668, 0.0172, 0.8785], ["O", 0.7864, 0.6463, 0.91], ["Tb", 0.3271, 0.3745, 0.7183], ["O", 0.2663, 0.3672, 0.6011], ["O", 0.1246, 0.1159, 0.9835], ["O", 0.9539, 0.1213, 0.8915], ["O", 0.5462, 0.5949, 0.6975], ["O", 0.2689, 0.9534, 0.9512], ["Tb", 0.3674, 0.6246, 0.5213], ["O", 0.7653, 0.2918, 0.7549], ["O", 0.655, 0.7931, 0.8494], ["O", 0.6652, 0.6198, 0.4523], ["O", 0.1807, 0.417, 0.6784], ["O", 0.4988, 0.9692, 0.7134], ["O", 0.9546, 0.8514, 0.7028], ["O", 0.026, 0.7302, 0.9492], ["Tb", 0.9564, 0.9362, 0.7662], ["O", 0.9547, 0.0104, 0.8307], ["O", 0.7334, 0.5258, 0.6076], ["P", 0.9106, 0.0076, 0.8731], ["O", 0.5356, 0.1521, 0.562], ["O", 0.3255, 0.6423, 0.8057], ["Tb", 0.6378, 0.5297, 0.9059], ["O", 0.9351, 0.6766, 0.8349], ["O", 0.1492, 0.2904, 0.8945], ["O", 0.4635, 0.6231, 0.8979], ["O", 0.6537, 0.9352, 0.9501], ["O", 0.5599, 0.2306, 0.9675], ["O", 0.044, 0.2357, 0.5937], ["O", 0.4263, 0.178, 0.9105], ["O", 0.8583, 0.4102, 0.4526], ["O", 0.483, 0.474, 0.7553], ["Tb", 0.6724, 0.9661, 0.8201], ["O", 0.1423, 0.8294, 0.55], ["O", 0.0208, 0.7983, 0.6124], ["P", 0.4448, 0.102, 0.588], ["O", 0.2531, 0.4659, 0.8404], ["O", 0.4856, 0.9913, 0.8276], ["Tb", 0.415, 0.8276, 0.5957], ["O", 0.2783, 0.0547, 0.7616], ["O", 0.4886, 0.7717, 0.9502], ["O", 0.0121, 0.2951, 0.9545], ["O", 0.6503, 0.1189, 0.7756], ["O", 0.0751, 0.117, 0.7801], ["Tb", 0.5662, 0.3171, 0.5281], ["P", 0.867, 0.7467, 0.7034], ["O", 0.1575, 0.2815, 0.5219], ["O", 0.4871, 0.5042, 0.4867], ["O", 0.2588, 0.3551, 0.4601], ["O", 0.0805, 0.9322, 0.4789], ["P", 0.2418, 0.542, 0.804], ["O", 0.7469, 0.4148, 0.9507], ["O", 0.7455, 0.7989, 0.7016], ["Tb", 0.6402, 0.3907, 0.8001], ["Tb", 0.1495, 0.8467, 0.9147], ["Tb", 0.2894, 0.9518, 0.5082], ["O", 0.4888, 0.0163, 0.6197], ["O", 0.7703, 0.3045, 0.8474], ["O", 0.6183, 0.5946, 0.9755]]}, "definitions": "The barrier for holes is the channel's valence edge less the insulator's, and that for electrons is the insulator's conduction edge less the channel's. By our own rule, the glass's valence edge passes over one filled level for every 20 anions, which in oxides usually puts it 0.2 to 0.7 eV under the highest, and with nitrogen can put it further. Its conduction edge passes over up to as many empty levels that are spread over fewer than ten atoms.", "notes_on_the_results": {"caveats": ["The channel has next to no gap in this calculation, and any that the real one has would lower the barrier for electrons."]}, "run_times": ["r²SCAN and HSE06 on the channel's crystal in our DFT code (8 atoms): 55 s on 16 vCPUs (Intel Xeon).", "melt, quench and vibrations of the glass with PET-MAD, 6 runs (104 atoms): 1,727 to 1,852 s each on 4 vCPUs (AMD EPYC).", "r²SCAN relaxation of the glass in our DFT code, 6 runs (104 atoms): 229 to 888 s each on 16 vCPUs (AMD EPYC, Intel Xeon).", "levels of the glass in our DFT code, once with HSE06 and twice with dielectric-dependent PBE0, 6 runs (104 atoms): 313 to 579 s each on 16 vCPUs (Intel Xeon).", "melt and quench of the insulator on the channel with PET-MAD, 10 runs (237 atoms): 518 to 1,222 s each on 16 vCPUs (AMD EPYC, Intel Xeon).", "r²SCAN relaxation of the stack in our DFT code, 10 runs (237 atoms): 330 to 985 s each on 16 vCPUs (AMD EPYC, Intel Xeon)."]}